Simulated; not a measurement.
{"material": "amorphous SiO₂/largely crystalline HfO₂ with an oxide layer of 50% Al and 50% Tm", "family": "dipole layers between amorphous silica and largely crystalline hafnia", "design": {"dopant": "Tm", "codopant": "Al", "share": 50}, "added_cations_1e14_per_cm2": {"Al": 3.63, "Tm": 3.63}, "method": "Learned potentials made this structure. NEP89 quenched the two films, and PET-MAD relaxed them, and then, with every mass set to 25 u, melted the middle of the stack at 5000 K, held it at 3200 K for 4.5 ps, cooled it to 1400 K in 9 ps and then to 100 K, and relaxed it. r²SCAN in our DFT code at 500 eV (PAW, Γ point, dipole correction) then relaxed it for up to 12 steps, towards 0.12 eV/Å. Atoms tagged 0 stayed where the potentials put them, and those tagged 2 moved as one body. The undoped stacks' and crystalline oxides' values were calculated beforehand in our DFT code, with the same PAW files. A threshold shift is the vacuum step of a blank, which is the same stack with a layer of HfO₂, less this stack's. The learned potential is poor for open 4f shells, so it melted Lu in place of Tm, and only the DFT relaxation tells the two apart. There Tm is trivalent, with its 4f electrons held in the core, so their levels are left out of the gap.", "check_against_measurements": "This method missed its check: for six elements, differences between mean shifts were 0.32 V off, where 0.25 was allowed and predicting no change gives 0.44. That supports a large change's direction, and not its size. The other quantities are unchecked. Measured with Al alone, in other stacks: +40 mV for each 10¹⁴/cm² (Suarez-Segovia et al., IEEE Electron Device Letters), and +0.12 V for 0.56 nm of its oxide (Zheng et al., IEEE Transactions on Electron Devices, 2022). No measured shift was compared for Tm.", "limits": "There is no silicon channel, gate metal or fixed charge, and the layer was put at the interface by hand. The potentials have no explicit long-range electrostatics. PET-MAD's energies favour large dipoles more than r²SCAN's do, so it probably exaggerates differences between layers. The slab's free faces can set its gap. The melt's height is fixed by an assumed volume for each oxide, which the added thickness mostly repeats.", "note": "This is one small glass. Its step scatters from glass to glass by 0.6 to 1.2 V, depending on the layer, so only the mean of many is a prediction. A state's shares are as our DFT code divides it among the atoms, and another division would give other shares.", "caution": "Some of these results are doubtful; see the notes after them.", "zero_of_the_shifts": "The blank only adds HfO₂ to HfO₂, which should shift nothing, yet its vacuum step lies 0.26 ± 0.05 V from that of the stack with no layer, for an unknown cause. So the zero of these shifts is unsure by about that much, and those from the blank were mostly more negative than the measured ones. This layer's mean shift is negative from the blank and positive from the stack with no layer, so the calculation doesn't show which way it moves a threshold.", "threshold_shift_of_all_cells_V": {"mean": -0.088, "standard_error": 0.086, "cells": 127, "mean_from_the_stack_with_no_layer": 0.173}, "r2SCAN": {"vacuum_step_hafnia_less_silica_eV": -1.538, "slab_gap_eV": 4.162, "highest_filled_state_shares": {"Si": 0.03, "O": 0.96, "Hf": 0.0, "Al": 0.0, "Tm": 0.01}, "lowest_empty_state_shares": {"Si": 0.0, "O": 0.42, "Hf": 0.57, "Al": 0.01, "Tm": 0.0}, "threshold_shift_V": -0.245, "largest_force_left_eV_per_angstrom": 0.236, "dopants": {"Al": {"effective_coordination_number": 4.32, "oxygen_bond_angstrom": 1.812, "share_of_its_oxygens_on_Si": 0.19, "share_of_its_oxygens_on_Hf": 0.75}, "Tm": {"effective_coordination_number": 3.91, "oxygen_bond_angstrom": 2.134, "share_of_its_oxygens_on_Si": 0.75, "share_of_its_oxygens_on_Hf": 0.31}}, "Si_O_Si_bridges": 39, "oxygens_on_one_Si": 18, "O_O_bonds": 0}, "structure_from_the_learned_potentials": {"cell_angstrom": [10.5, 10.5, 29.0], "elements": "Si Si Si O O Si O Si O O O O O Si O Si O Si O O O Si O O Si O O O O O Si Si Si O Si Si O Si O O O O Si O Si O O O O O Si Si O O O Si Si O O O Si O O Si O O O O O O O O O O Hf O Hf Hf Hf O O Hf O O O O O O Hf Hf O Hf Hf O O Hf Hf O O Hf Hf Hf O O O Hf O Hf O Hf Hf O O O O O Hf O O Hf O O O O O O O O O O Hf O O O O O Hf O O Hf O O O Hf O Al O Al O O Tm O O O Tm Al O Tm Al O O O O Tm", "tags": "01111111100001010101110111110010001100111110011111000000000100001001011121112222112112211221212212122121211122121112112211112121121122212122222111111111111111111111", "positions_angstrom": [[6.223, 4.49, 6.598], [5.842, 4.351, 9.607], [8.21, 2.71, 10.621], [1.341, 1.554, 15.276], [8.383, 2.202, 12.135], [2.641, 4.438, 10.219], [1.294, 4.683, 9.298], [9.585, 7.048, 16.73], [2.636, 5.671, 11.256], [4.187, 0.811, 5.948], [7.568, 8.087, 6.05], [6.368, 3.982, 8.126], [7.666, 4.291, 5.85], [6.893, 7.778, 16.447], [9.73, 7.758, 7.531], [2.997, 1.539, 11.393], [4.166, 2.169, 8.142], [6.902, 9.353, 11.995], [9.373, 4.705, 7.785], [1.855, 0.449, 11.262], [5.422, 9.125, 12.762], [4.586, 7.717, 12.301], [4.89, 8.663, 6.403], [2.998, 7.892, 12.494], [5.088, 6.015, 14.688], [6.465, 5.781, 10.038], [7.257, 7.967, 11.202], [6.819, 10.418, 10.808], [3.679, 10.112, 8.241], [10.27, 10.38, 7.258], [7.488, 0.165, 9.337], [9.988, 9.17, 8.272], [6.169, 7.696, 6.858], [6.127, 0.39, 8.423], [6.275, 7.351, 10.015], [1.754, 6.694, 12.176], [9.416, 6.224, 5.501], [9.2, 7.764, 5.996], [9.471, 3.633, 10.116], [4.21, 4.465, 9.652], [5.948, 7.309, 15.28], [7.99, 6.542, 16.816], [1.616, 10.407, 15.107], [8.571, 9.499, 8.949], [10.389, 3.931, 8.797], [4.79, 7.742, 10.653], [8.297, 1.537, 9.484], [6.676, 3.324, 10.555], [0.775, 7.655, 11.386], [5.863, 4.658, 15.028], [9.216, 4.729, 6.155], [3.746, 9.859, 6.621], [6.428, 7.874, 8.482], [5.076, 3.48, 5.993], [2.205, 9.547, 6.081], [0.645, 10.102, 5.925], [0.906, 2.618, 6.256], [0.977, 9.071, 8.892], [0.717, 1.18, 5.453], [2.48, 2.982, 10.875], [3.995, 2.358, 6.522], [5.842, 6.102, 6.56], [2.51, 2.918, 6.13], [4.596, 0.791, 8.904], [4.268, 0.961, 10.449], [0.59, 2.769, 7.876], [10.373, 3.712, 5.579], [0.929, 9.791, 13.816], [10.183, 8.895, 5.23], [5.144, 6.429, 13.074], [7.877, 9.993, 13.134], [0.706, 9.765, 16.349], [9.807, 4.655, 21.948], [10.024, 7.384, 15.242], [2.532, 2.258, 16.771], [6.082, 5.532, 18.364], [1.058, 0.52, 22.241], [6.307, 8.428, 23.338], [2.803, 3.182, 23.34], [6.307, 9.902, 21.949], [1.21, 5.905, 13.43], [9.7, 1.807, 19.511], [6.307, 1.93, 21.755], [1.248, 0.974, 20.108], [3.06, 5.709, 18.238], [4.555, 1.885, 23.713], [1.057, 1.89, 23.713], [4.606, 8.459, 19.936], [6.263, 2.051, 19.461], [9.807, 3.184, 23.34], [2.808, 9.905, 21.954], [9.595, 8.055, 19.911], [6.304, 3.181, 23.34], [0.597, 1.523, 17.743], [1.057, 7.138, 23.714], [9.81, 8.433, 23.342], [4.506, 9.813, 18.528], [2.807, 1.932, 21.755], [7.7, 8.765, 19.764], [4.557, 0.518, 22.24], [4.555, 5.767, 22.233], [7.974, 10.029, 18.122], [6.31, 7.179, 21.751], [4.531, 6.018, 20.212], [8.053, 1.886, 23.711], [1.223, 10.05, 18.344], [7.795, 9.118, 16.149], [9.9, 2.255, 16.244], [8.058, 7.136, 23.707], [1.056, 5.772, 22.237], [7.885, 4.45, 18.037], [1.053, 4.332, 23.767], [4.612, 3.225, 19.614], [4.297, 2.358, 15.839], [2.365, 3.13, 18.737], [4.555, 4.327, 23.761], [1.169, 4.7, 18.485], [1.149, 5.936, 20.084], [9.813, 1.935, 21.756], [2.808, 8.431, 23.34], [3.598, 6.076, 15.245], [4.479, 0.716, 20.114], [6.425, 3.126, 17.465], [9.966, 3.716, 18.737], [8.055, 4.328, 23.762], [8.217, 6.262, 19.898], [9.809, 9.905, 21.953], [7.915, 0.826, 20.089], [3.021, 0.738, 18.152], [6.306, 4.652, 21.948], [2.791, 7.303, 19.626], [8.647, 1.378, 17.615], [4.558, 7.134, 23.707], [2.806, 7.182, 21.753], [9.818, 7.184, 21.754], [9.804, 10.162, 19.13], [8.056, 5.767, 22.236], [1.097, 8.538, 19.836], [2.804, 4.655, 21.952], [8.057, 0.517, 22.24], [4.559, 9.575, 23.765], [8.056, 9.577, 23.766], [1.059, 9.581, 23.77], [6.325, 7.164, 19.65], [9.545, 8.182, 17.873], [5.947, 3.072, 15.734], [8.775, 3.857, 16.314], [7.964, 1.359, 13.571], [6.14, 0.442, 18.086], [3.196, 10.264, 15.387], [9.554, 9.357, 14.539], [6.072, 8.27, 17.785], [6.544, 1.832, 14.528], [3.663, 1.675, 12.843], [4.65, 0.748, 14.27], [2.985, 1.864, 19.867], [0.212, 6.031, 17.251], [1.581, 5.85, 15.392], [4.511, 4.835, 18.897], [9.198, 1.084, 14.787], [1.398, 3.908, 16.412], [2.849, 8.681, 18.064], [7.781, 3.31, 19.679], [2.06, 9.069, 10.55]]}, "structure_after_r2SCAN": {"cell_angstrom": [10.5, 10.5, 29.0], "elements": "Si Si Si O O Si O Si O O O O O Si O Si O Si O O O Si O O Si O O O O O Si Si Si O Si Si O Si O O O O Si O Si O O O O O Si Si O O O Si Si O O O Si O O Si O O O O O O O O O O Hf O Hf Hf Hf O O Hf O O O O O O Hf Hf O Hf Hf O O Hf Hf O O Hf Hf Hf O O O Hf O Hf O Hf Hf O O O O O Hf O O Hf O O O O O O O O O O Hf O O O O O Hf O O Hf O O O Hf O Al O Al O O Tm O O O Tm Al O Tm Al O O O O Tm", "tags": "01111111100001010101110111110010001100111110011111000000000100001001011121112222112112211221212212122121211122121112112211112121121122212122222111111111111111111111", "positions_angstrom": [[6.223, 4.49, 6.598], [5.882, 4.333, 9.617], [8.245, 2.682, 10.585], [1.867, 1.404, 15.218], [8.536, 2.091, 12.042], [2.679, 4.527, 10.206], [1.317, 4.629, 9.291], [10.147, 6.919, 16.604], [2.58, 5.952, 10.981], [4.187, 0.811, 5.948], [7.568, 8.087, 6.05], [6.368, 3.982, 8.126], [7.666, 4.291, 5.85], [7.512, 7.598, 16.246], [9.73, 7.758, 7.531], [3.007, 1.631, 11.418], [4.166, 2.169, 8.142], [7.097, 9.279, 11.905], [9.373, 4.705, 7.785], [1.754, 0.673, 11.185], [5.653, 9.067, 12.746], [4.768, 7.69, 12.278], [4.89, 8.663, 6.403], [3.183, 7.896, 12.494], [5.553, 5.934, 14.564], [6.576, 5.735, 10.022], [7.446, 7.917, 11.096], [6.857, 10.399, 10.791], [3.679, 10.112, 8.241], [10.27, 10.38, 7.258], [7.495, 0.178, 9.307], [9.988, 9.17, 8.272], [6.169, 7.696, 6.858], [6.127, 0.39, 8.423], [6.384, 7.3, 9.984], [1.909, 6.748, 12.235], [9.416, 6.224, 5.501], [9.2, 7.764, 5.996], [9.477, 3.646, 10.11], [4.255, 4.516, 9.66], [6.558, 7.152, 15.071], [8.588, 6.331, 16.579], [2.147, 10.255, 15.053], [8.571, 9.499, 8.949], [10.389, 3.931, 8.797], [4.942, 7.717, 10.651], [8.304, 1.551, 9.408], [6.698, 3.277, 10.562], [0.751, 7.824, 11.866], [6.263, 4.522, 14.82], [9.216, 4.729, 6.155], [3.746, 9.859, 6.621], [6.428, 7.874, 8.482], [5.076, 3.48, 5.993], [2.205, 9.547, 6.081], [0.645, 10.102, 5.925], [0.906, 2.618, 6.256], [0.977, 9.071, 8.892], [0.717, 1.18, 5.453], [2.629, 3.169, 11.068], [3.995, 2.358, 6.522], [5.842, 6.102, 6.56], [2.51, 2.918, 6.13], [4.596, 0.791, 8.904], [4.213, 0.956, 10.44], [0.59, 2.769, 7.876], [10.373, 3.712, 5.579], [1.48, 9.713, 13.72], [10.183, 8.895, 5.23], [5.38, 6.373, 12.964], [8.193, 9.842, 12.959], [1.309, 9.596, 16.308], [10.464, 4.52, 21.843], [10.681, 7.27, 15.148], [3.046, 2.152, 16.733], [6.73, 5.384, 18.232], [1.715, 0.386, 22.136], [6.964, 8.294, 23.233], [3.46, 3.047, 23.235], [6.964, 9.768, 21.844], [1.671, 5.696, 13.386], [10.374, 1.625, 19.399], [6.963, 1.795, 21.65], [1.873, 0.789, 20.015], [3.679, 5.546, 18.175], [5.212, 1.751, 23.608], [1.714, 1.756, 23.608], [5.265, 8.291, 19.797], [6.912, 1.878, 19.343], [10.463, 3.049, 23.235], [3.465, 9.77, 21.849], [10.201, 7.913, 19.813], [6.96, 3.046, 23.235], [1.173, 1.373, 17.627], [1.714, 7.004, 23.609], [10.467, 8.298, 23.237], [5.142, 9.67, 18.42], [3.464, 1.798, 21.65], [8.304, 8.65, 19.669], [5.213, 0.384, 22.135], [5.211, 5.632, 22.128], [8.612, 9.804, 17.959], [6.967, 7.044, 21.646], [5.2, 5.85, 20.104], [8.709, 1.751, 23.606], [1.869, 9.892, 18.256], [8.444, 8.9, 15.901], [10.402, 1.91, 16.058], [8.714, 7.001, 23.602], [1.713, 5.637, 22.132], [8.498, 4.249, 17.825], [1.71, 4.198, 23.662], [5.212, 3.034, 19.401], [4.768, 2.224, 15.732], [2.857, 2.966, 18.742], [5.212, 4.192, 23.656], [1.733, 4.557, 18.412], [1.787, 5.783, 20.004], [10.47, 1.8, 21.651], [3.464, 8.296, 23.235], [4.137, 6.114, 15.255], [5.126, 0.555, 20.018], [7.034, 2.98, 17.229], [10.547, 3.549, 18.683], [8.712, 4.193, 23.657], [8.865, 6.154, 19.831], [10.466, 9.77, 21.848], [8.587, 0.715, 19.995], [3.65, 0.612, 18.079], [6.963, 4.518, 21.843], [3.438, 7.141, 19.511], [9.22, 1.176, 17.5], [5.215, 6.999, 23.602], [3.462, 7.047, 21.648], [10.474, 7.05, 21.649], [10.431, 9.983, 18.994], [8.712, 5.632, 22.13], [1.71, 8.343, 19.682], [3.46, 4.52, 21.846], [8.713, 0.382, 22.135], [5.216, 9.441, 23.66], [8.712, 9.442, 23.661], [1.716, 9.446, 23.665], [6.983, 7.01, 19.529], [10.008, 8.017, 17.766], [6.394, 2.947, 15.568], [9.493, 3.617, 16.148], [8.351, 1.157, 13.464], [6.784, 0.252, 17.981], [3.731, 10.074, 15.28], [10.076, 9.058, 14.084], [6.77, 8.1, 17.623], [6.972, 1.676, 14.418], [3.715, 1.546, 12.848], [5.014, 0.684, 14.089], [3.65, 1.73, 19.758], [0.742, 5.908, 17.201], [2.126, 5.796, 15.361], [5.163, 4.688, 18.773], [9.676, 0.785, 14.557], [2.135, 3.879, 16.384], [3.491, 8.531, 17.967], [8.289, 3.239, 19.515], [1.954, 9.217, 10.674]]}, "notes_on_the_results": {"known_limit": "Where our DFT code holds a lanthanide's 4f shell in the core, it uses pslibrary's PAW files with an added f projector. That projector was set by agreement with VASP, so a repeat in VASP isn't wholly independent. "}, "run_times": ["melt and quench of 2 cells with the learned potential PET-MAD, 64 runs (164 atoms): 3,037 to 5,929 s each on 4 vCPUs (AMD EPYC, Intel Xeon).", "r²SCAN relaxation in our DFT code, 127 runs (164 atoms): 94 to 840 s each on 16 vCPUs (AMD EPYC, Intel Xeon).", "HSE06 single point in our DFT code, 4 runs (164 atoms): 530 to 1,198 s each on 16 vCPUs (AMD EPYC, Intel Xeon)."]}